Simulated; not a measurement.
{"kind": "a ferroelectric domain wall in a random alloy", "material": "Al₀.₉₁₇In₀.₀₈₃N", "phase": "wurtzite (P6₃mc), whose non-polar parent has flat hexagonal layers. That phase is assumed, and needn't be the stable one, nor switch in practice", "condition": "on its own relaxed lattice", "wall": "180° wall on (11-20), the armchair inversion boundary", "method": "Plane-wave PAW DFT at 0 K, with no applied field and no zero-point energy, in the DFT code, whose builds are named with the runs below. The main method is r²SCAN+rVV10, on whose forces the structures were relaxed. The periodic cell has 240 sites and two walls, and is 24 Å long. It holds one random arrangement (number 1), with the guests spread evenly over the planes, and its lattice is the single domain's, relaxed in the host's shape. The wall's energy is the mean of four walls, from two cells in which the domains have changed places, so that the alloy's local preference for either domain cancels. One wall was then put at four places, 1.6 Å apart, which climbing elastic bands join, with the wall held flat, so that all the rows of atoms in one plane reverse together. A wall that moves row by row meets lower barriers. The learned potential PET-MAD proposed starts and steps. It relaxed 6 shaken copies of each single domain, 11 of each place of the wall and several starting paths for each band, and DFT tried the lowest. A copy of a single domain in which a row had reversed wasn't counted, though in a rich alloy one can be lower. The values in r²SCAN, PBEsol, LDA and HSE06 are single points on the main method's structures, stretched as each one's lattice of the pure host is, which tend to agree better than separate relaxations would. In a rich alloy the pure host's stretch leaves the other methods under stress. The DFT code's energies are on a shifted 2×2×1 k-mesh, at a cutoff of 540 eV (510 in HSE06). Its search for lower electronic states was on for each of those points, which were closed shells, without spin.", "numerical_checks": "One arrangement in a small cell is only a sample. Along one series of AlScN the wall's energy strayed from a smooth trend by up to about 20%. Barriers hold only for the cell that is named, since in AlN eight lone defects' effects on one changed by 100% of their mean size, on average, in a cell of twice the area.", "series": ["The 180° wall on (11-20), the armchair inversion boundary, in AlN alloyed with In, in arrangement 1, changing the share of its Al that is replaced", "The 180° wall on (11-20), the armchair inversion boundary, in AlN with about 8% of its Al replaced, in arrangement 1, changing the guests"], "lab_check": "No measured barrier or binding energy was found, nor any directly measured wall energy, so those are unchecked. The main method met five of six marks on walls' structure and gap, which were set beforehand. At GaN's (10-10) wall one domain's Ga layers lie 7.5 pm along c from the other's N layers, against a measured 8 ± 1 (7% less), and the wall expands by 4.7 pm, against 0 ± 4, which is the miss (1.7% of the planes' spacing; Labat et al., doi:10.1021/acsnano.5b03857). That plane is lower than (11-20), as is seen. The gap there is unchanged within 0.4%, where luminescence suggests a fall of 0.55% (arXiv:1607.04036). That met its mark only barely, so small changes of a gap shouldn't be trusted. In GaN with 31% Sc, the steps between facing columns are 2% larger for the metals, and 15% smaller for N, than those imaged in a film that its authors modelled at that share (arXiv:2312.08645).", "wall_energy_mJ_per_m2": {"r²SCAN+rVV10": 290, "r²SCAN": 275, "PBEsol": 286, "LDA": 302, "HSE06": 278}, "mean_barrier_of_the_three_steps_in_both_directions_mJ_per_m2": {"r²SCAN+rVV10": 315, "r²SCAN": 314, "PBEsol": 288, "LDA": 303, "HSE06": 311}, "agreement": "The methods agree on the sign of the wall's energy, and span 9% of the largest value. The methods agree on the sign of the mean barrier to one step of the wall, and span 9% of the largest value.", "frame": "The wall lies in the xy plane, with the domain A above it and B below, and a step moves it upwards, so that B grows. From the non-polar parent, A's cations are shifted against its anions towards +x, and B's towards −x, and at a 90° wall both towards +z as well. A row is a line of atoms along x.", "steps": [{"band": 1, "cations_in_the_rows_that_reverse": {"Al": 8}, "barrier_upwards_and_downwards_eV": {"r²SCAN+rVV10": [2.183, 2.227], "r²SCAN": [2.185, 2.23], "PBEsol": [2.009, 2.045], "LDA": [2.086, 2.122], "HSE06": [2.158, 2.196]}}, {"band": 2, "cations_in_the_rows_that_reverse": {"Al": 7, "In": 1}, "barrier_upwards_and_downwards_eV": {"r²SCAN+rVV10": [2.194, 2.094], "r²SCAN": [2.199, 2.093], "PBEsol": [2.011, 1.92], "LDA": [2.087, 1.992], "HSE06": [2.167, 2.066]}}, {"band": 3, "cations_in_the_rows_that_reverse": {"Al": 7, "In": 1}, "barrier_upwards_and_downwards_eV": {"r²SCAN+rVV10": [2.154, 2.052], "r²SCAN": [2.162, 2.058], "PBEsol": [1.982, 1.902], "LDA": [2.057, 1.973], "HSE06": [2.138, 2.035]}}], "in_r²SCAN+rVV10": {"lattice_Å": {"a": 3.137, "c": 5.04}, "shift_between_the_domains_as_a_share_of_the_pure_host's": 1.021, "wall's_area_in_the_cell_Å2": 109.5, "pure_host's_wall_energy_mJ_per_m2": 299, "bonds_and_charges": {"about": "An ion's neighbours are the counter-ions within 1.27 times the mean of its three shortest bonds.", "in_a_single_domain": {"Al": {"ions_by_number_of_neighbours": {"4": 110}, "shortest_mean_longest_bond_Å": [1.839, 1.896, 1.936], "least_and_most_Bader_charge": [2.5, 2.5]}, "N": {"least_and_most_Bader_charge": [-2.5, -2.04]}, "In": {"ions_by_number_of_neighbours": {"4": 10}, "shortest_mean_longest_bond_Å": [2.082, 2.105, 2.131], "least_and_most_Bader_charge": [1.54, 1.56]}}, "within_2.9_Å_of_the_walls": {"Al": {"ions_by_number_of_neighbours": {"4": 59}, "shortest_mean_longest_bond_Å": [1.829, 1.888, 1.972], "least_and_most_Bader_charge": [2.5, 2.51]}, "N": {"least_and_most_Bader_charge": [-2.5, -2.04]}, "In": {"ions_by_number_of_neighbours": {"4": 5}, "shortest_mean_longest_bond_Å": [2.046, 2.102, 2.194], "least_and_most_Bader_charge": [1.55, 1.58]}}}}, "gap_on_the_k-mesh,_which_misses_Γ,_in_a_single_domain_and_with_the_walls_eV": {"r²SCAN+rVV10": [4.56, 4.48], "HSE06": [5.36, 5.28]}, "structure_in_r²SCAN+rVV10": {"about": "The atoms within 2.9 Å of the plane where the domains were joined, in Å.", "cell": [[10.08, 0.0, 0.0], [0.0, 10.867, 0.0], [-0.002, 2.735, 23.604]], "atoms": ["Al -0.289 4.437 -2.364", "Al 2.138 6.259 -2.348", "N 0.258 6.255 -2.326", "N 2.641 4.446 -2.377", "Al -0.280 9.890 -2.337", "Al 2.254 0.821 -2.390", "N 0.361 0.805 -2.398", "N 2.856 9.886 -2.379", "In 4.759 4.384 -2.349", "Al 7.360 6.260 -2.360", "N 5.510 6.316 -2.216", "N 7.878 4.442 -2.398", "Al 4.764 9.928 -2.375", "Al 7.285 0.826 -2.426", "N 5.373 0.853 -2.394", "N 7.898 9.892 -2.355", "Al -0.193 1.758 -0.874", "Al 2.182 3.516 -0.814", "N 0.282 3.551 -0.804", "N 2.816 1.756 -0.846", "Al -0.264 7.203 -0.799", "Al 2.266 8.943 -0.844", "N 0.340 8.967 -0.822", "N 2.827 7.155 -0.838", "Al 4.744 1.703 -0.840", "Al 7.343 3.528 -0.819", "N 5.450 3.390 -0.637", "N 7.989 1.813 -1.016", "Al 4.753 7.196 -0.802", "Al 7.259 8.900 -0.872", "N 5.334 8.949 -0.880", "N 7.924 7.171 -0.835", "Al 0.471 9.883 0.826", "Al 2.877 0.776 0.798", "N 0.057 0.835 0.772", "N 2.371 9.844 0.819", "Al 0.402 4.483 0.843", "Al 2.936 6.220 0.820", "N -0.164 6.263 0.849", "N 2.317 4.460 0.821", "Al 5.409 9.803 0.790", "In 7.944 0.775 0.793", "N 4.798 0.666 0.695", "N 7.311 9.697 0.812", "Al 5.500 4.497 0.867", "Al 7.992 6.250 0.804", "N 4.851 6.247 0.812", "N 7.440 4.461 0.857", "Al 0.484 7.175 2.358", "Al 2.952 8.964 2.369", "N -0.181 8.968 2.360", "N 2.377 7.160 2.362", "Al 0.473 1.734 2.377", "Al 2.915 3.571 2.369", "N -0.134 3.546 2.397", "N 2.397 1.729 2.390", "Al 5.428 7.163 2.342", "Al 7.986 8.948 2.355", "N 4.838 8.958 2.360", "N 7.308 7.218 2.238", "In 5.402 1.728 2.399", "Al 8.044 3.550 2.408", "N 4.778 3.721 2.384", "N 7.510 1.789 2.542"]}, "run_times": ["r²SCAN+rVV10 relaxation of the unit cell, with starts or steps proposed by the learned potential PET-MAD, and its Berry phases (4 atoms): 26 s on 8 vCPUs (AMD EPYC).", "r²SCAN+rVV10 relaxations and elastic bands of a clean wall in the DFT code, with starts or steps proposed by the learned potential PET-MAD (60 atoms): 322 s on 8 vCPUs (AMD EPYC).", "r²SCAN+rVV10 single points, with a search for lower electronic states (60 atoms): 61 s on 8 vCPUs (AMD EPYC).", "r²SCAN+rVV10 relaxations of the alloy's two single domains, in the DFT code, with starts or steps proposed by the learned potential PET-MAD (240 atoms): 526 s on 16 vCPUs (Intel Xeon).", "r²SCAN+rVV10 relaxations of the alloy with the wall at one place, in the DFT code, with starts or steps proposed by the learned potential PET-MAD, 5 runs (240 atoms): 187 to 340 s each on 16 vCPUs (AMD EPYC, Intel Xeon).", "r²SCAN+rVV10 elastic bands of one step of the wall, in the DFT code, with starts or steps proposed by the learned potential PET-MAD, 3 runs (240 atoms): 1,108 to 3,561 s each on 16 vCPUs (AMD EPYC, Intel Xeon).", "r²SCAN+rVV10 single points, with a search for lower electronic states (240 atoms): 628 s on 16 vCPUs (Intel Xeon).", "r²SCAN relaxation of the unit cell, with starts or steps proposed by the learned potential PET-MAD, and its Berry phases (4 atoms): 22 s on 8 vCPUs (AMD EPYC).", "r²SCAN single points, with a search for lower electronic states (240 atoms): 674 s on 16 vCPUs (Intel Xeon).", "PBEsol relaxation of the unit cell, with starts or steps proposed by the learned potential PET-MAD, and its Berry phases (4 atoms): 20 s on 8 vCPUs (AMD EPYC).", "PBEsol single points, with a search for lower electronic states (240 atoms): 472 s on 16 vCPUs (AMD EPYC).", "LDA relaxation of the unit cell, with starts or steps proposed by the learned potential PET-MAD, and its Berry phases (4 atoms): 17 s on 8 vCPUs (AMD EPYC).", "LDA single points, with a search for lower electronic states (240 atoms): 335 s on 16 vCPUs (AMD EPYC).", "HSE06 relaxation of the unit cell, with starts or steps proposed by the learned potential PET-MAD (4 atoms): 19 s on 8 vCPUs (AMD EPYC).", "HSE06 single points, with a search for lower electronic states (240 atoms): 148 s on one H100."]}